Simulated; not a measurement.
{"defect": "N in place of O", "place": "2.8 Å into the amorphous HfO₂ from interface 2, amorphous InGaZn₄O₇ over amorphous HfO₂", "stack": "amorphous HfO₂ on amorphous InGaZn₄O₇", "series": ["N on the O site in a stack of amorphous HfO₂ on amorphous InGaZn₄O₇, by its depth at interface 2, amorphous InGaZn₄O₇ over amorphous HfO₂"], "model": "The clean cell has 263 atoms and is 11.0 × 11.0 Å in the plane. It repeats 14 Å of amorphous InGaZn₄O₇ and 12 Å of amorphous HfO₂, with no vacuum. The periodic stack has 14 Å of amorphous InGaZn₄O₇ and 12 Å of amorphous HfO₂, with two abrupt interfaces and no hydrogen. Both glasses were melted and quenched together, with walls to keep their cations from mixing, on the learned potential NEP89, and then annealed on the learned potential PET-MAD, while a restraint kept the layers from polarising along the normal. This one was chosen from 10 that r²SCAN relaxed, by their energies, gaps, built-in fields and odd coordinations. r²SCAN aged it by keeping whichever of 560 local disturbances lowered it, and relaxed its atoms and its period at a fixed area. It is one model of many possible local structures.", "method": "Plane-wave PAW DFT in our DFT code, with waves that fade out about a cutoff of 510 eV and end at 561, the one k-point (¼, ¼, ¼) and 0.01 eV of Gaussian smearing. The meta-GGA r²SCAN and the screened hybrid HSE06 each relaxed all the atoms, at a fixed lattice. The learned potential PET-MAD, which knows no charge, relaxed 44 starts near this site and proposed 11 forms. Rough neutral single points, and then the relaxed states' orbitals, suggested which charges could be stable with the Fermi level between about -0.2 and 4.1 eV on HSE06's scale below. No charge past ±4 was tried, nor past ±2 in a cell that differs from the clean one only by an O atom or an added H. This case is an exception, as its search went on to +5. r²SCAN relaxed the likeliest forms, and some that were built by rule, with the charge +5, +4, +3, +2, +1, 0 or −1. In each charge that it held, it also relaxed any new form among the lowest two that another learned potential found from those forms and 32 or more distortions. That search had two rounds, whose starts and forms are counted together, repeats included. The second had more and other distortions, and handed up to twice as many forms to r²SCAN. At the last, a form with another O on the guest's site also counted if the guest was near that site and bonded to that O, or about as near as in the form that it replaced. In the end, in the model of the images, one Gaussian and its dipole were replaced, unless that gave a lower energy, by three Gaussian charges of either sign, at the defect's centre and 4 Å above and below it, which add up to its own and are fitted to the far atoms' potential. The forms were then ranked again. HSE06 relaxed the lowest of them and further starts, with the charge +5, +4, +3, +2, +1, 0 or −1. Each charge's lowest state was then solved again, in every functional, with a free spin and a search for lower electronic states. A charge counts only if it stays at the defect. Its periodic images are removed by this study's own solution of Komsa and Pasquarello's model, with a Gaussian charge and a fitted dipole between layers of calculated permittivity, lined up at the far atoms. As a check, HSE06 relaxed each state again in a cell of twice the area, without that search. A layer's band edges are calculated apart, in the same functional on a k-mesh, and lined up by the potential at its inner atoms. They are the bulk material's, and lack a thin layer's confinement, though a monolayer's are those of the lone sheet. A crystal's have r²SCAN's shift from spin–orbit coupling, which nothing else has, and a glass's lie in the tails of its bands. No energy has vibrations or temperature.", "known_errors": "Against 10 measured levels of dangling bonds at Si and SiC under SiO₂, HSE06 was 0.58 eV off on average (28% of the gap). That failed our check, as it did no better between like cases than predicting no change. On Si its +1/0 levels were on average 0.31 eV too low (28%), and its 0/−1 levels 0.13 eV too high (12%). On SiC those of a C adatom over a second-layer C, which may not be the measured centre, were 2.01 eV too high (62%). Against 46 measured levels of main-group defects in bulk crystals, placed in the middle of such stacks' channels, HSE06 gave a value for 43, and was 0.13 eV off on average (7% of the gap). That missed our marks, but beat predicting no change between like cases. Against 24 measured levels of transition metals placed likewise, HSE06 was 0.18 eV off on average (13% of the gap). That passed our check. Against 9 measured levels in insulators, which are less surely assigned, HSE06 gave a value for 7, and was 0.54 eV off on average (8% of the insulator's calculated gap), mostly too low. That missed our marks, but beat predicting no change between like cases. Against 36 measured valence offsets at insulators, HSE06 was 0.73 eV off on average (36% of their size), mostly too low. That missed our marks, but beat predicting no change between like cases. HSE06's isotropic hyperfine couplings were a median of 22% from 9 measured ones. That missed our marks, but beat predicting no change between like cases. A 4×4 k-mesh moved r²SCAN's formation energies of seven defects by up to 0.03 eV (about 1%) in a stack on Si that is 12 Å wide, and a Si vacancy's by 0.18 eV (about 5%) in one of 11 Å. The search for forms had one round unless the method says two, and it can miss a lower one, above all in a glass. After one round, a harder search put some charge over 0.1 eV lower in r²SCAN in 18 of 70 random defects, by 0.55 eV on average (19% of those formation energies) and up to 1.3. After two, a third round did so in 8 of 50 others, by 0.47 eV on average (23% of those formation energies) and up to 1.0. A state with fewer than two unpaired electrons had our DFT code's light search for lower electronic states, and its standard one lowered none of 180 such states. In 139 defects, VASP's r²SCAN levels on the same structures differed by 0.02 eV on average (0.8% of the first layer's HSE06 gap).", "notes": ["In HSE06 these atoms have left their sites in the clean stack, by up to 2.7 Å: in charge +5, Hf177 and O227; in charge +4 and +3, O114, O227 and O260. The energies and levels of such a charge include that rearrangement.", "In charge +5 the atoms ended in different forms in HSE06 and r²SCAN, so part of their difference is one of structure.", "In HSE06's charge +5 and +1 the stack has rebonded well beyond the defect, and an atom over 5 Å away has moved by over 1 Å. Its energy and levels include that rearrangement.", "A cell of twice the area moves HSE06's energy of charge +1 by +0.16 eV, so the values aren't converged to better than that.", "In HSE06's charge +4, +3, 0 and −1 the atoms that have moved or rebonded reach nearly or right across the cell, so that form may need its own periodic images. ", "The defect may have further levels in its own layer's wider gap, since a charge whose orbital lies in the bands of amorphous InGaZn₄O₇ can't be kept on it here.", "In HSE06 the valence band of amorphous HfO₂ reaches into the gap of amorphous InGaZn₄O₇, to 0.06 eV, so a level or a Fermi level under that lies in that band.", "At a level outside the gap of amorphous InGaZn₄O₇, one of the two charges would in time give its carrier to those bands. It stays at the defect here, since this thin cell's gap is wider or its own atoms hold it.", "In the cell of twice the area, the stack rearranged far from the defect in charge +2, so that gives no check."], "conventions": "Edges, levels and orbitals count from each functional's own valence edge of amorphous InGaZn₄O₇, where that layer comes nearest to the defect. A formation energy has the Fermi level there, and exchanges atoms with N₂ molecules and O₂ molecules. Atoms keep their numbers in the clean stack. The near atoms' places count from the defect's centre, with z across the layers. Each is at its periodic image nearest that, so a bond may cross the cell's edge. An IAO charge is an atom's charge in our DFT code's intrinsic atomic orbitals. A distortion includes any shift of whole layers against each other, which so small a cell can exaggerate.", "the_site_in_the_clean_stack_in_HSE06": {"atoms": [{"atom": "O206", "bonds_angstrom": ["Hf 2.076", "Zn 2.168", "Hf 2.216", "Hf 2.290"], "bond_angles_degrees": [92.9, 93.2, 96.6, 118.9, 119.8, 133.7], "iao_charge": -0.89}]}, "band_edges_eV": {"HSE06": {"amorphous InGaZn₄O₇": {"valence": 0.0, "conduction": 2.47}, "amorphous HfO₂": {"valence": 0.06, "conduction": 5.62}}, "HISS": {"amorphous InGaZn₄O₇": {"valence": 0.0, "conduction": 3.4}, "amorphous HfO₂": {"valence": 0.04, "conduction": 6.4}}, "TASK": {"amorphous InGaZn₄O₇": {"valence": 0.0, "conduction": 2.25}, "amorphous HfO₂": {"valence": -0.13, "conduction": 5.19}}, "r²SCAN": {"amorphous InGaZn₄O₇": {"valence": 0.0, "conduction": 1.32}, "amorphous HfO₂": {"valence": -0.06, "conduction": 4.38}}}, "lowest held charges as the Fermi level rises through the gap of amorphous InGaZn₄O₇": {"HSE06": ["+5", "+4", "+3", "+1", "−1"], "HISS": ["+5", "+4", "+2", "+1", "−1"], "TASK": ["+4", "−1"], "r²SCAN": ["+5", "+4", "+1", "−1"]}, "charge_transition_levels": [{"charges": "+5/+4", "eV": {"HSE06": 1.38, "HISS": 1.97, "TASK": -0.2, "r²SCAN": 0.45}, "against amorphous InGaZn₄O₇": {"in the gap": ["HSE06", "HISS", "r²SCAN"], "under the valence edge": ["TASK"]}, "in_HSE06": {"both_charges_can_be_the_lowest": true, "note": "The two charges differ in their bonds, so the distortion and any relaxation energy include that rebonding, which may have a barrier.", "from the edges of amorphous InGaZn₄O₇, eV": {"over_valence": 1.38, "under_conduction": 1.09}, "from the edges of amorphous HfO₂, eV": {"over_valence": 1.32, "under_conduction": 4.23}, "at the fixed atoms of charge +5": {"vertical_level_eV": 3.11, "relaxation_energy_eV": 1.72}, "at the fixed atoms of charge +4": {"vertical_level_eV": -0.37, "relaxation_energy_eV": 1.75}}}, {"charges": "+4/+3", "eV": {"HSE06": 1.94, "HISS": 2.45, "TASK": 1.37, "r²SCAN": 1.09}, "against amorphous InGaZn₄O₇": {"in the gap": ["HSE06", "HISS", "TASK", "r²SCAN"]}, "in_HSE06": {"both_charges_can_be_the_lowest": true, "note": "The two charges differ in their bonds, so the distortion and any relaxation energy include that rebonding, which may have a barrier.", "from the edges of amorphous InGaZn₄O₇, eV": {"over_valence": 1.94, "under_conduction": 0.53}, "from the edges of amorphous HfO₂, eV": {"over_valence": 1.88, "under_conduction": 3.68}, "at the fixed atoms of charge +3": {"vertical_level_eV": 0.17, "relaxation_energy_eV": 1.78}}}, {"charges": "+4/+1", "eV": {"HSE06": 1.97, "HISS": 2.49, "TASK": 1.24, "r²SCAN": 1.04}, "against amorphous InGaZn₄O₇": {"in the gap": ["HSE06", "HISS", "TASK", "r²SCAN"]}}, {"charges": "+3/+2", "eV": {"HSE06": 2.01, "HISS": 2.45, "TASK": 1.33, "r²SCAN": 1.03}, "against amorphous InGaZn₄O₇": {"in the gap": ["HSE06", "HISS", "TASK", "r²SCAN"]}, "in_HSE06": {"both_charges_can_be_the_lowest": false, "note": "The two charges differ in their bonds, so the distortion and any relaxation energy include that rebonding, which may have a barrier.", "from the edges of amorphous InGaZn₄O₇, eV": {"over_valence": 2.01, "under_conduction": 0.46}, "from the edges of amorphous HfO₂, eV": {"over_valence": 1.95, "under_conduction": 3.61}, "at the fixed atoms of charge +2": {"vertical_level_eV": 0.03, "relaxation_energy_eV": 1.97}}}, {"charges": "+3/+1", "eV": {"HSE06": 1.98, "HISS": 2.51, "TASK": 1.17, "r²SCAN": 1.01}, "against amorphous InGaZn₄O₇": {"in the gap": ["HSE06", "HISS", "TASK", "r²SCAN"]}, "in_HSE06": {"both_charges_can_be_the_lowest": true, "note": "The two charges differ in their bonds, so the distortion and any relaxation energy include that rebonding, which may have a barrier.", "from the edges of amorphous InGaZn₄O₇, eV": {"over_valence": 1.98, "under_conduction": 0.49}, "from the edges of amorphous HfO₂, eV": {"over_valence": 1.92, "under_conduction": 3.64}}}, {"charges": "+2/+1", "eV": {"HSE06": 1.95, "HISS": 2.58, "TASK": 1.02, "r²SCAN": 0.99}, "against amorphous InGaZn₄O₇": {"in the gap": ["HSE06", "HISS", "TASK", "r²SCAN"]}, "in_HSE06": {"both_charges_can_be_the_lowest": false, "note": "The two charges differ in their bonds, so the distortion and any relaxation energy include that rebonding, which may have a barrier.", "from the edges of amorphous InGaZn₄O₇, eV": {"over_valence": 1.95, "under_conduction": 0.52}, "from the edges of amorphous HfO₂, eV": {"over_valence": 1.89, "under_conduction": 3.67}, "at the fixed atoms of charge +1": {"vertical_level_eV": 0.22, "relaxation_energy_eV": 1.73}}}, {"charges": "+1/0", "eV": {"HSE06": 2.48, "HISS": 2.97, "TASK": 1.49, "r²SCAN": 1.34}, "against amorphous InGaZn₄O₇": {"over the conduction edge": ["HSE06", "r²SCAN"], "in the gap": ["HISS", "TASK"]}, "in_HSE06": {"both_charges_can_be_the_lowest": false, "note": "The two charges differ in their bonds, so the distortion and any relaxation energy include that rebonding, which may have a barrier.", "from the edges of amorphous InGaZn₄O₇, eV": {"over_valence": 2.48, "under_conduction": -0.01}, "from the edges of amorphous HfO₂, eV": {"over_valence": 2.42, "under_conduction": 3.14}, "at the fixed atoms of charge 0": {"vertical_level_eV": 0.05, "relaxation_energy_eV": 2.43}}}, {"charges": "+1/−1", "eV": {"HSE06": 2.13, "HISS": 2.62, "TASK": 1.14, "r²SCAN": 1.17}, "against amorphous InGaZn₄O₇": {"in the gap": ["HSE06", "HISS", "TASK", "r²SCAN"]}, "in_HSE06": {"both_charges_can_be_the_lowest": true, "note": "The two charges differ in their bonds, so the distortion and any relaxation energy include that rebonding, which may have a barrier.", "from the edges of amorphous InGaZn₄O₇, eV": {"over_valence": 2.13, "under_conduction": 0.34}, "from the edges of amorphous HfO₂, eV": {"over_valence": 2.07, "under_conduction": 3.48}}}, {"charges": "0/−1", "eV": {"HSE06": 1.79, "HISS": 2.27, "TASK": 0.8, "r²SCAN": 1.01}, "against amorphous InGaZn₄O₇": {"in the gap": ["HSE06", "HISS", "TASK", "r²SCAN"]}, "in_HSE06": {"both_charges_can_be_the_lowest": false, "note": "The two charges differ in their bonds, so the distortion and any relaxation energy include that rebonding, which may have a barrier.", "from the edges of amorphous InGaZn₄O₇, eV": {"over_valence": 1.79, "under_conduction": 0.68}, "from the edges of amorphous HfO₂, eV": {"over_valence": 1.73, "under_conduction": 3.83}, "at the fixed atoms of charge 0": {"vertical_level_eV": 3.29, "relaxation_energy_eV": 1.5}, "at the fixed atoms of charge −1": {"vertical_level_eV": 0.5, "relaxation_energy_eV": 1.29}}}], "U = E(q+1) + E(q−1) − 2E(q), in eV, by q": {"+4": {"HSE06": 0.56, "HISS": 0.48, "TASK": 1.57, "r²SCAN": 0.64}, "+3": {"HSE06": 0.07, "HISS": 0.0, "TASK": -0.04, "r²SCAN": -0.06}, "+2": {"HSE06": -0.06, "HISS": 0.13, "TASK": -0.32, "r²SCAN": -0.04}, "+1": {"HSE06": 0.53, "HISS": 0.39, "TASK": 0.47, "r²SCAN": 0.35}, "0": {"HSE06": -0.69, "HISS": -0.7, "TASK": -0.69, "r²SCAN": -0.33}}, "charge_states": [{"charge": "+5", "formation_energy_eV": {"HSE06": -4.64, "HISS": -7.02, "r²SCAN": 0.1}, "in_HSE06": {"net_spin_moment_mu_B": 0, "atoms": [{"atom": "N264", "bonds_angstrom": {"O227": 1.195, "O260": 1.287, "Hf160": 2.353}, "bond_angles_degrees": [116.1, 117.2, 119.0], "iao_charge": 0.33}, {"atom": "Zn37", "bonds_angstrom": {"O117": 1.991, "O137": 1.996, "O220": 2.023, "O127": 2.035}, "bond_angles_degrees": [101.0, 101.2, 104.7, 112.9, 114.3, 120.4], "iao_charge": 1.49, "iao_charge_in_the_clean_stack": 1.5}, {"atom": "O210", "bonds_angstrom": {"Hf175": 1.998, "Hf182": 2.223, "Hf158": 2.279, "Hf168": 2.63}, "bond_angles_degrees": [84.8, 92.8, 104.1, 107.0, 116.0, 134.9], "iao_charge": -0.8, "iao_charge_in_the_clean_stack": -0.84}, {"atom": "Zn51", "bonds_angstrom": {"O193": 1.876, "O252": 1.957, "O197": 2.048}, "bond_angles_degrees": [86.1, 112.3, 155.3], "iao_charge": 1.47, "iao_charge_in_the_clean_stack": 1.48}, {"atom": "O226", "bonds_angstrom": {"Zn30": 1.935, "Zn38": 1.955, "Hf148": 2.049}, "bond_angles_degrees": [114.6, 114.9, 118.3], "iao_charge": -1.16, "iao_charge_in_the_clean_stack": -1.25}, {"atom": "O69", "bonds_angstrom": {"Zn54": 1.958, "Hf144": 1.971, "Hf153": 2.159}, "bond_angles_degrees": [107.3, 123.6, 128.6], "iao_charge": -0.92, "iao_charge_in_the_clean_stack": -0.86}, {"atom": "Hf147", "bonds_angstrom": {"O242": 2.083, "O94": 2.09, "O99": 2.092, "O255": 2.135, "O224": 2.157, "O229": 2.206, "O202": 2.272}, "iao_charge": 1.49, "iao_charge_in_the_clean_stack": 1.51}, {"atom": "O70", "bonds_angstrom": {"Hf177": 1.947, "Hf151": 2.109, "Hf153": 2.391}, "bond_angles_degrees": [100.5, 120.9, 134.1], "iao_charge": -0.76, "iao_charge_in_the_clean_stack": -0.83}], "new_bonds_angstrom": {"Ga3–O67": 2.09, "Zn60–O74": 2.21, "Hf144–O251": 2.82, "Hf158–O210": 2.28, "Hf160–N264": 2.35, "Hf168–O210": 2.63, "Hf177–O207": 2.06, "Hf177–O232": 2.1, "Hf179–O198": 2.49, "O227–N264": 1.2, "O260–N264": 1.29}, "broken_bonds_angstrom": {"Zn37–O210": 3.31, "Zn51–O226": 2.64, "O69–Hf147": 3.18, "O70–Hf157": 3.25, "O135–Hf146": 2.91, "Hf148–O207": 2.88, "Hf150–O196": 3.09, "Hf151–O260": 3.22, "Hf160–O227": 3.11, "Hf161–O251": 2.97, "Hf165–O227": 3.71, "Hf166–O207": 2.87, "Hf168–O218": 3.32, "Hf177–O260": 3.18}, "largest_move_of_a_host_atom_angstrom": {"within 5 Å": 1.74, "beyond": 1.11}, "localised_orbitals": [{"eV": 2.81, "spin": "both", "filling": 0.0, "share_on_the_near_atoms": 0.95, "largest_shares": {"N264": 0.43, "O227": 0.27, "O260": 0.12}}], "included_correction_for_periodic_images_eV": 0.97, "near_atoms_angstrom": {"N264": [-0.91, -0.2, 0.08], "O260": [-0.7, -0.99, 1.07], "O227": [-1.58, -0.63, -0.82], "O69": [1.62, -1.0, -0.72], "Zn54": [1.25, -1.22, 1.19], "Hf160": [-1.01, 2.09, 0.58], "Hf144": [2.24, 0.61, -1.68], "O133": [0.8, 2.86, 0.08], "O120": [0.02, 1.87, 2.32], "O70": [-0.26, -2.92, -0.73], "O141": [-2.52, 0.92, 1.43], "O187": [0.72, 1.0, -2.86], "O114": [-1.66, 2.21, -1.47], "O186": [2.94, 1.48, 0.9], "Hf177": [-2.18, -2.86, -1.03], "O99": [3.01, -1.21, 1.88], "O255": [1.4, -3.15, 1.53], "Hf153": [1.66, -2.64, -2.13], "Hf151": [-0.18, -4.16, 0.98], "Hf147": [3.44, -3.02, 0.92], "O94": [4.26, -2.1, -0.77], "O224": [2.59, -4.18, -0.69], "O197": [-1.53, 3.68, 4.03], "Zn30": [-2.21, -3.36, 4.35], "Hf148": [-2.57, 4.8, 2.59], "O202": [5.28, -2.38, 2.09], "O242": [3.68, -4.41, 2.46], "O229": [5.12, -4.28, 0.22], "Hf158": [3.72, -3.0, -5.28], "O226": [-3.02, -5.11, 4.27], "Zn51": [-2.65, 3.72, 5.74], "O193": [-4.05, 2.47, 5.72], "Hf168": [0.77, -3.25, -6.78], "O252": [-1.15, 4.7, 6.54], "Zn38": [-4.84, -5.2, 4.97], "O210": [3.27, -3.84, -7.35], "Hf182": [3.95, 5.12, -6.79], "Hf175": [3.93, -2.42, -8.6], "O117": [4.8, 4.83, -8.7], "O127": [1.95, 4.77, -9.93], "O220": [3.75, -3.4, -10.52], "Zn37": [3.78, -5.4, -10.22], "O137": [4.41, 4.59, -11.82]}}, "change of HSE06's formation energy in a cell of twice the area, eV": -0.04, "higher_forms_without_the_electronic_search": {"HSE06": [{"eV_higher": 0.09, "net_spin_moment_mu_B": 0, "new_bonds_angstrom": {"Ga3–O67": 2.13, "Zn54–O121": 2.08, "Zn60–O74": 2.2, "O69–N264": 1.25, "O75–Hf177": 2.68, "O94–Hf153": 2.37, "O114–Hf177": 2.19, "O141–Hf177": 2.5, "Hf144–O227": 2.3, "Hf151–O231": 2.76, "Hf158–O210": 2.22, "Hf179–O198": 2.55, "O227–N264": 1.26}, "broken_bonds_angstrom": {"Ga9–O241": 2.6, "Zn37–O210": 3.23, "Zn54–O69": 3.58, "Zn54–O255": 2.55, "Zn60–O223": 2.54, "O70–Hf153": 3.83, "O70–Hf157": 3.61, "O114–Hf166": 3.91, "O119–Hf171": 3.08, "O135–Hf164": 2.85, "Hf146–O237": 3.11, "Hf150–O196": 3.05, "Hf165–O227": 4.84, "Hf168–O218": 3.15, "Hf177–O227": 2.99, "Hf177–O260": 4.28}}], "r²SCAN": [{"eV_higher": 0.08, "net_spin_moment_mu_B": 0, "new_bonds_angstrom": {"Hf158–O210": 2.28, "Hf160–N264": 2.35, "Hf168–O210": 2.54, "Hf177–O207": 2.07, "Hf177–O232": 2.1, "Hf179–O198": 2.53, "O227–N264": 1.21, "O260–N264": 1.31}, "broken_bonds_angstrom": {"Zn37–O210": 3.35, "Zn51–O226": 2.7, "O69–Hf147": 3.13, "O70–Hf157": 3.24, "Hf148–O207": 2.86, "Hf150–O196": 3.12, "Hf151–O260": 3.19, "Hf160–O227": 3.1, "Hf161–O251": 2.88, "Hf165–O227": 3.69, "Hf166–O207": 2.85, "Hf168–O218": 3.34, "Hf177–O260": 3.19}}]}}, {"charge": "+4", "formation_energy_eV": {"HSE06": -3.26, "HISS": -5.05, "r²SCAN": 0.55}, "in_HSE06": {"net_spin_moment_mu_B": 1, "atoms": [{"atom": "N264", "bonds_angstrom": {"O69": 1.336, "O227": 1.352, "Zn54": 2.231}, "bond_angles_degrees": [105.7, 110.8, 143.0], "iao_charge": 0.05}, {"atom": "Ga9", "bonds_angstrom": {"O92": 1.832, "O122": 1.852, "O91": 1.855, "O83": 1.872}, "bond_angles_degrees": [98.0, 101.1, 102.1, 111.6, 112.4, 126.4], "iao_charge": 0.98, "iao_charge_in_the_clean_stack": 0.96}, {"atom": "O241", "bonds_angstrom": {"Zn32": 2.014, "Hf167": 2.079, "Hf169": 2.183}, "bond_angles_degrees": [95.2, 115.2, 139.0], "iao_charge": -0.93, "iao_charge_in_the_clean_stack": -0.92}, {"atom": "Zn37", "bonds_angstrom": {"O117": 1.987, "O137": 1.992, "O220": 2.031, "O127": 2.04}, "bond_angles_degrees": [100.4, 102.9, 104.0, 111.7, 113.2, 122.4], "iao_charge": 1.49, "iao_charge_in_the_clean_stack": 1.5}, {"atom": "O210", "bonds_angstrom": {"Hf175": 1.973, "Hf182": 2.176, "Hf158": 2.235}, "bond_angles_degrees": [93.4, 103.9, 143.3], "iao_charge": -0.78, "iao_charge_in_the_clean_stack": -0.84}, {"atom": "Zn54", "bonds_angstrom": {"O260": 1.824, "O99": 1.871, "O255": 2.115, "N264": 2.231}, "bond_angles_degrees": [80.4, 82.2, 85.4, 86.6, 97.9, 166.0], "iao_charge": 1.5, "iao_charge_in_the_clean_stack": 1.54}, {"atom": "O69", "bonds_angstrom": {"N264": 1.336, "Hf144": 2.245, "Hf153": 2.276, "Hf147": 2.716}, "bond_angles_degrees": [84.7, 94.3, 99.8, 110.2, 137.3, 138.6], "iao_charge": -0.47, "iao_charge_in_the_clean_stack": -0.86}, {"atom": "O70", "bonds_angstrom": {"Hf177": 1.886, "Hf151": 2.052}, "bond_angles_degrees": [153.3], "iao_charge": -0.74, "iao_charge_in_the_clean_stack": -0.83}], "new_bonds_angstrom": {"Ga3–O67": 2.16, "Zn54–N264": 2.23, "O69–N264": 1.34, "O94–Hf153": 2.46, "O114–Hf177": 2.26, "O141–Hf177": 2.44, "Hf144–O227": 2.37, "Hf151–O231": 2.76, "Hf158–O210": 2.23, "Hf179–O198": 2.51, "O227–N264": 1.35}, "broken_bonds_angstrom": {"Ga9–O241": 2.59, "Zn37–O210": 3.22, "Zn54–O69": 2.98, "O70–Hf153": 3.7, "O70–Hf157": 3.48, "O114–Hf166": 3.81, "O119–Hf171": 3.02, "Hf150–O196": 3.0, "Hf165–O227": 4.68, "Hf168–O218": 3.15, "Hf177–O260": 4.15}, "largest_move_of_a_host_atom_angstrom": {"within 5 Å": 2.7, "beyond": 0.99}, "hirshfeld_spins": {"N264": 0.62, "O69": 0.14, "O227": 0.12}, "hyperfine_couplings_MHz": [{"atom": "N264", "isotope": "N-14", "isotropic": 50.3, "principal_values": [4.9, 6.9, 139.1]}, {"atom": "O69", "isotope": "O-17", "isotropic": -15.4, "principal_values": [-61.0, 6.1, 8.7]}, {"atom": "O227", "isotope": "O-17", "isotropic": -10.8, "principal_values": [-48.6, 7.0, 9.2]}, {"atom": "Hf153", "isotope": "Hf-177", "isotropic": 19.5, "principal_values": [17.5, 17.6, 23.3]}], "localised_orbitals": [{"eV": 0.18, "spin": "up", "filling": 1.0, "share_on_the_near_atoms": 0.92, "largest_shares": {"N264": 0.47, "O69": 0.18, "O227": 0.15}}, {"eV": 3.96, "spin": "down", "filling": 0.0, "share_on_the_near_atoms": 0.84, "largest_shares": {"N264": 0.48, "O69": 0.11, "O227": 0.09}}], "included_correction_for_periodic_images_eV": 0.59, "near_atoms_angstrom": {"O227": [0.09, 0.11, -0.34], "N264": [0.81, -0.77, 0.39], "Hf160": [-0.99, 1.89, 0.47], "O69": [1.77, -1.22, -0.42], "Hf177": [-2.13, -0.91, -0.9], "O70": [-1.11, -2.33, -0.18], "Hf144": [2.1, 0.77, -1.41], "O114": [-1.93, 1.27, -1.45], "O141": [-2.52, 0.44, 1.1], "O120": [-0.01, 1.71, 2.22], "O133": [0.7, 2.89, 0.06], "Zn54": [1.11, -1.54, 2.47], "O187": [0.77, 1.15, -2.82], "O186": [2.78, 1.38, 0.71], "O260": [-0.59, -2.12, 2.77], "O255": [1.35, -3.34, 1.39], "O99": [2.95, -1.39, 2.13], "Hf151": [-0.59, -3.66, 1.29], "Hf153": [1.97, -2.59, -2.23], "Hf147": [3.27, -3.1, 0.84], "Hf158": [3.8, -2.97, -5.38], "Hf169": [-1.72, 2.68, -8.28], "O210": [3.49, -3.87, -7.4], "Hf182": [4.07, 5.14, -6.75], "Hf175": [3.96, -2.4, -8.64], "O241": [-3.76, 3.15, -8.89], "Hf167": [5.29, 2.62, -8.39], "O91": [-1.73, 1.83, -10.32], "O117": [4.85, 4.79, -8.7], "O127": [1.99, 4.8, -9.89], "Zn32": [-4.16, 5.11, -9.11], "O220": [3.8, -3.4, -10.55], "Ga9": [-3.01, 2.72, -11.33], "Zn37": [3.84, -5.4, -10.21], "O92": [-3.48, 4.48, -11.19], "O122": [-4.48, 1.65, -11.7], "O83": [-2.1, 2.72, -12.97], "O137": [4.49, 4.6, -11.81]}}, "higher_forms_without_the_electronic_search": {"HSE06": [{"eV_higher": 0.5, "net_spin_moment_mu_B": 1, "new_bonds_angstrom": {"Ga3–O67": 2.11, "Zn60–O74": 2.24, "Hf158–O210": 2.3, "Hf160–N264": 2.23, "Hf168–O210": 2.67, "Hf177–O207": 2.08, "Hf177–O232": 2.22, "Hf179–O198": 2.55, "O227–N264": 1.27, "O260–N264": 1.39}, "broken_bonds_angstrom": {"Zn37–O210": 3.3, "Zn51–O226": 2.6, "O69–Hf147": 3.01, "O70–Hf157": 3.28, "O135–Hf146": 2.86, "Hf148–O207": 2.97, "Hf150–O196": 3.04, "Hf151–O260": 3.31, "Hf160–O227": 3.03, "Hf165–O227": 3.69, "Hf166–O207": 2.95, "Hf168–O218": 3.32, "Hf177–O260": 3.13}}], "r²SCAN": [{"eV_higher": 0.12, "net_spin_moment_mu_B": 1, "new_bonds_angstrom": {"In17–O99": 2.43, "Zn54–O121": 2.28, "O69–N264": 1.37, "O94–Hf153": 2.42, "O114–Hf177": 2.27, "O141–Hf177": 2.45, "Hf144–O227": 2.32, "Hf158–O210": 2.24, "Hf171–O202": 2.71, "Hf179–O198": 2.55, "O227–N264": 1.39}, "broken_bonds_angstrom": {"Ga9–O241": 2.58, "Zn37–O210": 3.22, "Zn54–O69": 3.37, "O70–Hf153": 3.63, "O70–Hf157": 3.43, "O114–Hf166": 3.82, "O119–Hf171": 3.08, "Hf150–O196": 2.99, "Hf165–O227": 4.71, "Hf168–O218": 3.15, "Hf177–O260": 4.12}}, {"eV_higher": 0.63, "net_spin_moment_mu_B": 1, "new_bonds_angstrom": {"Hf144–O227": 2.51, "Hf158–O210": 2.27, "Hf168–O210": 2.49, "Hf177–O207": 2.09, "Hf177–O232": 2.19, "Hf177–N264": 2.37, "Hf179–O198": 2.51, "O227–N264": 1.33, "O260–N264": 1.4}, "broken_bonds_angstrom": {"Zn37–O210": 3.37, "Zn51–O226": 2.47, "O70–Hf157": 3.22, "O114–Hf166": 3.03, "O135–Hf146": 2.89, "Hf148–O207": 3.02, "Hf150–O196": 3.03, "Hf165–O227": 4.6, "Hf168–O218": 3.38, "Hf177–O227": 3.53, "Hf177–O260": 2.89}}]}}, {"charge": "+3", "formation_energy_eV": {"HSE06": -1.31, "HISS": -2.6, "r²SCAN": 1.64}, "in_HSE06": {"net_spin_moment_mu_B": 0, "atoms": [{"atom": "N264", "bonds_angstrom": {"O69": 1.4, "O227": 1.412, "Zn54": 2.029, "Hf144": 2.139}, "bond_angles_degrees": [70.4, 84.2, 106.0, 108.9, 127.3, 144.6], "iao_charge": -0.25}, {"atom": "Zn37", "bonds_angstrom": {"O117": 1.981, "O137": 1.999, "O220": 2.029, "O127": 2.034}, "bond_angles_degrees": [100.5, 102.5, 103.9, 110.3, 113.2, 124.0], "iao_charge": 1.49, "iao_charge_in_the_clean_stack": 1.5}, {"atom": "O210", "bonds_angstrom": {"Hf175": 1.966, "Hf182": 2.154, "Hf158": 2.273}, "bond_angles_degrees": [93.1, 102.5, 145.3], "iao_charge": -0.78, "iao_charge_in_the_clean_stack": -0.84}, {"atom": "Zn54", "bonds_angstrom": {"O260": 1.848, "O99": 1.915, "N264": 2.029, "O255": 2.086}, "bond_angles_degrees": [82.2, 84.8, 92.3, 97.3, 116.1, 150.1], "iao_charge": 1.5, "iao_charge_in_the_clean_stack": 1.54}, {"atom": "O69", "bonds_angstrom": {"N264": 1.4, "Hf144": 2.127, "Hf153": 2.147}, "bond_angles_degrees": [71.3, 118.7, 158.8], "iao_charge": -0.49, "iao_charge_in_the_clean_stack": -0.86}, {"atom": "Hf147", "bonds_angstrom": {"O255": 1.995, "O242": 2.078, "O94": 2.11, "O224": 2.145, "O99": 2.145, "O229": 2.274, "O202": 2.309}, "iao_charge": 1.49, "iao_charge_in_the_clean_stack": 1.51}, {"atom": "O70", "bonds_angstrom": {"Hf177": 1.883, "Hf151": 2.021}, "bond_angles_degrees": [153.5], "iao_charge": -0.72, "iao_charge_in_the_clean_stack": -0.83}, {"atom": "Hf153", "bonds_angstrom": {"O194": 1.991, "O115": 2.03, "O184": 2.117, "O69": 2.147, "O200": 2.159, "O94": 2.402, "O224": 2.436}, "iao_charge": 1.56, "iao_charge_in_the_clean_stack": 1.52}], "new_bonds_angstrom": {"Ga3–O67": 2.17, "Zn54–N264": 2.03, "O69–N264": 1.4, "O94–Hf153": 2.4, "O114–Hf177": 2.34, "O133–Hf144": 2.27, "O141–Hf177": 2.49, "Hf144–N264": 2.14, "Hf151–O231": 2.7, "Hf158–O210": 2.27, "Hf179–O198": 2.59, "O227–N264": 1.41}, "broken_bonds_angstrom": {"Zn37–O210": 3.16, "Zn54–O69": 2.81, "O69–Hf147": 3.01, "O70–Hf153": 3.84, "O70–Hf157": 3.48, "O114–Hf166": 3.79, "O119–Hf171": 2.99, "O135–Hf164": 2.88, "Hf144–O200": 2.99, "Hf165–O227": 4.45, "Hf168–O218": 3.15, "Hf177–O260": 4.07}, "largest_move_of_a_host_atom_angstrom": {"within 5 Å": 2.4, "beyond": 0.92}, "localised_orbitals": [{"eV": 0.57, "spin": "both", "filling": 1.0, "share_on_the_near_atoms": 0.92, "largest_shares": {"N264": 0.37, "O227": 0.15, "O69": 0.12, "Hf144": 0.06}}], "included_correction_for_periodic_images_eV": 0.32, "near_atoms_angstrom": {"O227": [-0.23, 0.03, -0.4], "N264": [0.94, -0.41, 0.25], "O69": [1.66, -1.13, -0.71], "Hf160": [-1.02, 1.84, 0.48], "Hf144": [1.93, 0.95, -1.08], "Hf177": [-2.12, -0.95, -0.87], "Zn54": [1.07, -1.38, 2.03], "O70": [-1.16, -2.41, -0.17], "O133": [0.81, 2.61, -0.03], "O114": [-1.98, 1.3, -1.47], "O141": [-2.53, 0.45, 1.15], "O120": [-0.01, 1.74, 2.24], "O187": [0.86, 1.1, -2.79], "O186": [2.95, 1.47, 0.85], "O260": [-0.51, -2.06, 2.7], "O255": [1.35, -3.3, 1.27], "O115": [0.52, -1.7, -3.39], "O99": [2.99, -1.36, 1.98], "Hf151": [-0.59, -3.66, 1.31], "Hf153": [2.03, -2.52, -2.31], "O200": [2.9, -0.81, -3.3], "Hf147": [3.29, -3.14, 0.82], "O94": [3.98, -2.21, -0.94], "O184": [0.69, -4.1, -2.74], "O224": [2.6, -4.35, -0.81], "O194": [3.45, -3.47, -3.33], "O202": [5.27, -2.49, 1.83], "O242": [3.63, -4.51, 2.35], "O229": [5.09, -4.33, 0.1], "Hf158": [3.8, -2.97, -5.41], "O210": [3.5, -3.91, -7.45], "Hf182": [4.08, 5.13, -6.77], "Hf175": [3.93, -2.43, -8.67], "O117": [4.85, 4.76, -8.72], "O127": [2.0, 4.78, -9.89], "O220": [3.79, -3.42, -10.59], "Zn37": [3.84, -5.42, -10.21], "O137": [4.47, 4.58, -11.82]}}, "higher_forms_without_the_electronic_search": {"HSE06": [{"eV_higher": 0.5, "net_spin_moment_mu_B": 0, "new_bonds_angstrom": {"Ga3–O67": 2.12, "Zn60–O74": 2.24, "O94–Hf153": 2.56, "Hf160–N264": 2.24, "Hf177–O207": 2.09, "Hf177–N264": 2.22, "O227–N264": 1.22}, "broken_bonds_angstrom": {"O69–Hf147": 3.34, "Hf148–O207": 3.44, "Hf160–O227": 3.04, "Hf166–O207": 3.1}}], "r²SCAN": [{"eV_higher": 0.26, "net_spin_moment_mu_B": 0, "new_bonds_angstrom": {"Zn54–N264": 2.01, "O69–N264": 1.43, "O94–Hf153": 2.72, "O133–Hf144": 2.51, "Hf144–N264": 2.15, "Hf179–O198": 2.65, "O227–N264": 1.45}, "broken_bonds_angstrom": {"Zn54–O69": 2.61, "O114–Hf166": 3.27, "O135–Hf164": 2.85, "Hf165–O227": 4.38}}, {"eV_higher": 0.34, "net_spin_moment_mu_B": 0, "new_bonds_angstrom": {"Hf144–O227": 2.2, "Hf158–O210": 2.35, "Hf160–N264": 2.19, "Hf177–O207": 2.06, "Hf177–N264": 2.17, "Hf179–O198": 2.56, "O227–N264": 1.4, "O260–N264": 1.5}, "broken_bonds_angstrom": {"Zn37–O210": 3.13, "O70–Hf157": 2.94, "Hf148–O207": 3.37, "Hf150–O196": 2.97, "Hf151–O260": 3.09, "Hf165–O227": 4.8, "Hf166–O207": 3.37, "Hf177–O227": 3.34}}, {"eV_higher": 0.41, "net_spin_moment_mu_B": 0, "new_bonds_angstrom": {"O94–Hf153": 2.56, "Hf160–N264": 2.22, "Hf177–O207": 2.11, "Hf177–N264": 2.21, "O227–N264": 1.25}, "broken_bonds_angstrom": {"O69–Hf147": 3.33, "Hf148–O207": 3.45, "Hf160–O227": 3.05, "Hf166–O207": 3.12}}, {"eV_higher": 0.77, "net_spin_moment_mu_B": 0, "new_bonds_angstrom": {"O69–N264": 1.44, "O94–Hf153": 2.44, "O133–Hf144": 2.55, "Hf151–O231": 2.39, "Hf160–N264": 2.31, "Hf177–N264": 2.26, "Hf179–O198": 2.56, "O260–N264": 1.46}, "broken_bonds_angstrom": {"Zn54–O69": 2.41, "O69–Hf147": 3.53, "O70–Hf153": 2.9, "O94–Hf178": 3.11, "O119–Hf171": 3.1}}, {"eV_higher": 1.32, "net_spin_moment_mu_B": 0, "new_bonds_angstrom": {"O69–N264": 1.27, "O94–Hf153": 2.28, "O133–Hf144": 2.11, "Hf160–N264": 2.65, "Hf177–N264": 2.38, "Hf179–O198": 2.65}, "broken_bonds_angstrom": {"Zn54–O69": 2.77, "O69–Hf147": 3.41, "O70–Hf153": 3.07, "O75–Hf165": 2.96, "O119–Hf171": 3.09, "Hf144–O200": 3.19}}, {"eV_higher": 1.36, "net_spin_moment_mu_B": 0, "new_bonds_angstrom": {"Hf144–N264": 2.6, "Hf158–O210": 2.36, "Hf160–N264": 2.17, "Hf177–O207": 2.13, "Hf179–O198": 2.67, "O227–N264": 1.36, "O260–N264": 1.63}, "broken_bonds_angstrom": {"Zn37–O210": 3.12, "Zn51–O226": 2.59, "O70–Hf157": 2.97, "Hf148–O207": 3.31, "Hf150–O196": 2.96, "Hf151–O260": 3.38, "Hf160–O227": 2.95, "Hf165–O227": 3.53, "Hf166–O207": 3.35}}]}}, {"charge": "+2", "formation_energy_eV": {"HSE06": 0.69, "HISS": -0.15, "r²SCAN": 2.67}, "in_HSE06": {"net_spin_moment_mu_B": 1, "atoms": [{"atom": "N264", "bonds_angstrom": {"O227": 1.34, "Hf177": 2.117, "Hf160": 2.162}, "bond_angles_degrees": [75.7, 109.6, 143.8], "iao_charge": -0.33}, {"atom": "O227", "bonds_angstrom": {"N264": 1.34, "Hf177": 2.208, "Hf165": 2.316}, "bond_angles_degrees": [68.3, 128.1, 162.7], "iao_charge": -0.39, "iao_charge_in_the_clean_stack": -0.78}, {"atom": "O69", "bonds_angstrom": {"Hf144": 1.951, "Zn54": 1.971, "Hf153": 2.149}, "bond_angles_degrees": [107.5, 121.0, 130.9], "iao_charge": -0.9, "iao_charge_in_the_clean_stack": -0.86}, {"atom": "Hf147", "bonds_angstrom": {"O255": 2.033, "O94": 2.072, "O99": 2.134, "O242": 2.155, "O202": 2.176, "O224": 2.199, "O229": 2.248}, "iao_charge": 1.48, "iao_charge_in_the_clean_stack": 1.51}, {"atom": "Hf148", "bonds_angstrom": {"O188": 1.98, "O209": 2.072, "O263": 2.086, "O226": 2.105, "O214": 2.122, "O197": 2.126}, "iao_charge": 1.51, "iao_charge_in_the_clean_stack": 1.52}, {"atom": "O207", "bonds_angstrom": {"Hf173": 2.06, "Hf151": 2.092, "Hf177": 2.203}, "bond_angles_degrees": [90.5, 102.3, 131.6], "iao_charge": -0.81, "iao_charge_in_the_clean_stack": -0.86}, {"atom": "Hf160", "bonds_angstrom": {"O120": 2.041, "O214": 2.046, "O133": 2.049, "O141": 2.093, "N264": 2.162, "O114": 2.253}, "iao_charge": 1.47, "iao_charge_in_the_clean_stack": 1.52}, {"atom": "Hf166", "bonds_angstrom": {"O232": 1.981, "O211": 2.052, "O135": 2.087, "O114": 2.096, "O112": 2.141, "O214": 2.209}, "iao_charge": 1.55, "iao_charge_in_the_clean_stack": 1.56}], "new_bonds_angstrom": {"Ga3–O67": 2.15, "O94–Hf153": 2.64, "Hf160–N264": 2.16, "Hf177–O207": 2.2, "Hf177–N264": 2.12, "O227–N264": 1.34}, "broken_bonds_angstrom": {"O69–Hf147": 3.21, "Hf148–O207": 3.45, "Hf160–O227": 2.9, "Hf166–O207": 3.19}, "largest_move_of_a_host_atom_angstrom": {"within 5 Å": 1.05, "beyond": 0.56}, "hirshfeld_spins": {"N264": 0.57, "O227": 0.28}, "hyperfine_couplings_MHz": [{"atom": "O227", "isotope": "O-17", "isotropic": -31.1, "principal_values": [-132.8, 17.8, 21.9]}, {"atom": "N264", "isotope": "N-14", "isotropic": 30.6, "principal_values": [-4.7, -2.3, 98.9]}, {"atom": "Hf177", "isotope": "Hf-177", "isotropic": -15.3, "principal_values": [-16.4, -16.0, -13.6]}, {"atom": "O141", "isotope": "O-17", "isotropic": -7.1, "principal_values": [-14.3, -3.7, -3.4]}], "localised_orbitals": [{"eV": 0.11, "spin": "up", "filling": 1.0, "share_on_the_near_atoms": 0.78, "largest_shares": {"N264": 0.34, "O227": 0.21}}, {"eV": 0.39, "spin": "down", "filling": 1.0, "share_on_the_near_atoms": 0.89, "largest_shares": {"N264": 0.4, "O227": 0.23, "Hf177": 0.07}}, {"eV": 0.57, "spin": "up", "filling": 1.0, "share_on_the_near_atoms": 0.94, "largest_shares": {"N264": 0.49, "O227": 0.3}}, {"eV": 3.99, "spin": "down", "filling": 0.0, "share_on_the_near_atoms": 0.73, "largest_shares": {"N264": 0.38, "O227": 0.18}}], "included_correction_for_periodic_images_eV": 0.12, "near_atoms_angstrom": {"N264": [-1.27, 0.27, -0.69], "O69": [1.5, -0.86, -0.65], "Zn54": [0.95, -1.19, 1.22], "O260": [-0.9, -1.66, 1.32], "Hf160": [-1.09, 2.03, 0.54], "Hf177": [-1.93, -1.74, -0.71], "Hf144": [2.19, 0.76, -1.51], "O120": [0.06, 1.72, 2.2], "O227": [-2.43, 0.31, -1.36], "O70": [-0.24, -2.8, -1.04], "O133": [0.66, 2.97, 0.05], "O141": [-2.58, 0.93, 1.53], "O187": [0.77, 1.12, -2.84], "O186": [2.81, 1.5, 0.69], "O114": [-1.56, 2.6, -1.59], "O99": [2.76, -1.17, 1.9], "Hf153": [1.72, -2.48, -2.04], "O255": [1.38, -3.24, 1.43], "Hf151": [-0.43, -3.82, 0.95], "O207": [-2.4, -3.67, 0.26], "O214": [-2.08, 3.82, 0.72], "O94": [3.97, -1.95, -0.77], "Hf147": [3.33, -2.98, 0.91], "Hf165": [-3.58, 2.17, -2.12], "O135": [0.13, 4.19, -2.45], "O224": [2.56, -4.21, -0.74], "Hf166": [-1.51, 4.66, -1.24], "Hf173": [-4.16, -3.25, 1.25], "O211": [0.0, -5.44, -0.17], "O197": [-1.43, 3.62, 3.85], "O263": [-1.01, -4.98, 2.51], "O232": [-2.04, -4.8, -2.37], "O112": [-3.49, 4.17, -1.88], "O188": [-3.81, 3.2, 2.98], "O202": [5.11, -2.29, 1.97], "Hf148": [-2.66, 4.75, 2.53], "O242": [3.72, -4.48, 2.4], "O229": [5.08, -4.14, 0.11], "O209": [-4.33, -5.25, 1.83], "O226": [-3.04, -5.32, 4.38]}}, "higher_forms_without_the_electronic_search": {"HSE06": [{"eV_higher": 0.2, "net_spin_moment_mu_B": 1, "new_bonds_angstrom": {"Ga3–O67": 2.15, "O69–N264": 1.35, "O94–Hf153": 2.32, "O133–Hf144": 2.12, "Hf160–N264": 2.37, "Hf177–O207": 2.2, "Hf177–N264": 2.44, "Hf179–O198": 2.75}, "broken_bonds_angstrom": {"Zn54–O69": 2.63, "O69–Hf147": 3.41, "O119–Hf171": 2.98, "Hf144–O200": 3.27, "Hf148–O207": 3.58, "Hf166–O207": 3.54}}], "r²SCAN": [{"eV_higher": 0.12, "net_spin_moment_mu_B": 1, "new_bonds_angstrom": {"O69–N264": 1.37, "O94–Hf153": 2.33, "O133–Hf144": 2.13, "Hf160–N264": 2.37, "Hf177–O207": 2.21, "Hf177–N264": 2.43, "Hf179–O198": 2.73}, "broken_bonds_angstrom": {"Zn54–O69": 2.63, "O69–Hf147": 3.39, "Hf144–O200": 3.25, "Hf148–O207": 3.58, "Hf166–O207": 3.54}}, {"eV_higher": 0.16, "net_spin_moment_mu_B": 1, "new_bonds_angstrom": {"O69–N264": 1.38, "O94–Hf153": 2.28, "O133–Hf144": 2.13, "Hf144–N264": 2.25, "Hf160–N264": 2.45, "Hf177–N264": 2.35, "Hf179–O198": 2.75}, "broken_bonds_angstrom": {"Zn54–O69": 2.44, "O69–Hf147": 3.35, "O70–Hf153": 2.93, "O119–Hf171": 3.12, "Hf144–O200": 3.14}}, {"eV_higher": 0.2, "net_spin_moment_mu_B": 1, "new_bonds_angstrom": {"Zn54–N264": 2.35, "Hf144–N264": 2.21, "Hf160–N264": 2.11, "Hf177–O207": 2.1, "Hf179–O198": 2.76, "O227–N264": 1.36}, "broken_bonds_angstrom": {"Hf148–O207": 3.45, "Hf165–O227": 3.82, "Hf166–O207": 3.23}}]}}, {"charge": "+1", "formation_energy_eV": {"HSE06": 2.64, "HISS": 2.43, "r²SCAN": 3.66}, "in_HSE06": {"net_spin_moment_mu_B": 0, "atoms": [{"atom": "N264", "bonds_angstrom": {"O69": 1.481, "Zn54": 1.995, "Hf144": 2.255, "Hf160": 2.349, "Hf177": 2.401}, "iao_charge": -0.76}, {"atom": "In17", "bonds_angstrom": {"O189": 2.051, "O105": 2.075, "O202": 2.12, "O231": 2.183, "O242": 2.322}, "iao_charge": 1.12, "iao_charge_in_the_clean_stack": 1.13}, {"atom": "O249", "bonds_angstrom": {"Ga2": 1.894, "Zn45": 1.921, "Zn23": 1.947}, "bond_angles_degrees": [98.0, 114.3, 146.9], "iao_charge": -1.16, "iao_charge_in_the_clean_stack": -1.04}, {"atom": "Zn60", "bonds_angstrom": {"O208": 1.92, "O252": 1.936, "O222": 2.149, "O74": 2.232}, "bond_angles_degrees": [80.0, 96.0, 104.6, 107.2, 109.4, 140.5], "iao_charge": 1.48, "iao_charge_in_the_clean_stack": 1.48}, {"atom": "O223", "bonds_angstrom": {"Zn41": 1.936, "Zn58": 1.962, "In13": 2.097}, "bond_angles_degrees": [102.0, 106.0, 131.8], "iao_charge": -1.24, "iao_charge_in_the_clean_stack": -1.25}, {"atom": "O69", "bonds_angstrom": {"N264": 1.481, "Hf144": 2.039, "Hf153": 2.191}, "bond_angles_degrees": [77.9, 125.2, 142.7], "iao_charge": -0.5, "iao_charge_in_the_clean_stack": -0.86}, {"atom": "Hf147", "bonds_angstrom": {"O255": 2.043, "O94": 2.085, "O242": 2.086, "O99": 2.149, "O202": 2.156, "O224": 2.166, "O229": 2.424}, "iao_charge": 1.51, "iao_charge_in_the_clean_stack": 1.51}, {"atom": "O119", "bonds_angstrom": {"Hf165": 2.004, "Hf152": 2.032, "Hf180": 2.054}, "bond_angles_degrees": [98.7, 118.0, 142.2], "iao_charge": -0.73, "iao_charge_in_the_clean_stack": -0.77}], "new_bonds_angstrom": {"Ga3–O67": 2.13, "In17–O231": 2.18, "Zn54–N264": 1.99, "Zn60–O74": 2.23, "O69–N264": 1.48, "O82–Hf152": 2.62, "O94–Hf153": 2.26, "O133–Hf144": 2.16, "Hf144–N264": 2.25, "Hf160–N264": 2.35, "Hf171–O202": 2.21, "Hf177–N264": 2.4, "Hf179–O198": 2.55}, "broken_bonds_angstrom": {"In17–O249": 3.74, "Zn60–O223": 2.5, "O69–Hf147": 3.3, "O119–Hf171": 3.36, "Hf144–O200": 3.26}, "largest_move_of_a_host_atom_angstrom": {"within 5 Å": 0.87, "beyond": 1.02}, "localised_orbitals": [{"eV": 0.56, "spin": "both", "filling": 1.0, "share_on_the_near_atoms": 0.89, "largest_shares": {"N264": 0.4, "O69": 0.22, "Zn54": 0.07}}], "included_correction_for_periodic_images_eV": 0.07, "near_atoms_angstrom": {"N264": [0.24, -0.17, -0.17], "O69": [1.41, -0.85, -0.79], "Zn54": [0.82, -1.13, 1.48], "Hf160": [-1.04, 1.72, 0.34], "Hf177": [-1.79, -1.33, -0.71], "Hf144": [1.89, 1.11, -1.02], "O227": [-2.33, 0.57, -1.1], "O260": [-1.36, -1.96, 1.34], "O120": [0.04, 1.72, 2.15], "O133": [0.83, 2.74, -0.06], "O141": [-2.51, 0.72, 1.48], "O70": [-0.44, -2.83, -0.98], "O187": [0.92, 1.14, -2.8], "O114": [-1.36, 2.63, -1.64], "O186": [2.92, 1.58, 0.84], "O99": [2.76, -1.08, 1.77], "O255": [1.26, -3.1, 1.49], "Hf153": [1.95, -2.46, -2.18], "Zn58": [-0.84, 1.75, 3.92], "O94": [3.76, -2.1, -0.87], "Hf165": [-3.42, 2.08, -2.03], "Hf147": [3.22, -3.0, 0.93], "Hf180": [-4.2, 1.77, 1.72], "O119": [-4.41, 2.17, -0.28], "O224": [2.57, -4.3, -0.67], "Hf152": [4.57, 2.39, -0.34], "O231": [-3.68, -2.72, 2.72], "O202": [5.14, -2.12, 1.37], "O223": [0.22, 1.84, 5.56], "O105": [4.22, -0.95, 4.1], "Zn41": [1.93, 2.6, 5.06], "O242": [3.86, -4.23, 2.49], "Ga2": [0.95, -3.04, 5.8], "O229": [5.12, -4.28, 0.12], "In17": [5.25, -2.62, 3.42], "In13": [0.79, 0.37, 6.94], "O249": [2.36, -4.17, 5.23], "Zn45": [2.98, -5.44, 3.93], "O252": [-1.19, 4.58, 6.42], "O222": [2.04, 3.81, 6.77], "Zn23": [3.76, -3.46, 6.38], "Zn60": [0.03, 3.48, 7.45], "O189": [5.45, -3.5, 5.27], "O208": [0.04, 1.87, 8.5], "O74": [0.65, 5.09, 8.87]}}, "change of HSE06's formation energy in a cell of twice the area, eV": 0.16, "higher_forms_without_the_electronic_search": {"r²SCAN": [{"eV_higher": 0.19, "net_spin_moment_mu_B": 0, "new_bonds_angstrom": {"Zn54–N264": 2.04, "O69–N264": 1.52, "O94–Hf153": 2.33, "O133–Hf144": 2.16, "Hf144–N264": 2.23, "Hf160–N264": 2.33, "Hf171–O202": 2.74, "Hf177–N264": 2.41}, "broken_bonds_angstrom": {"O69–Hf147": 3.24, "O119–Hf171": 3.16, "Hf144–O200": 3.19}}, {"eV_higher": 0.47, "net_spin_moment_mu_B": 0, "new_bonds_angstrom": {"Zn54–N264": 2.01, "O69–Hf177": 2.19, "O69–N264": 1.52, "O94–Hf153": 2.26, "O115–Hf177": 2.15, "O133–Hf144": 2.2, "Hf144–N264": 2.17, "Hf151–O231": 2.57, "Hf160–N264": 2.43, "Hf177–O187": 2.7, "Hf177–N264": 2.33}, "broken_bonds_angstrom": {"Zn54–O69": 2.66, "O69–Hf147": 3.46, "O70–Hf153": 3.61, "O70–Hf157": 3.31, "O119–Hf171": 2.99, "Hf144–O200": 3.17, "Hf177–O248": 3.66, "Hf177–O260": 4.26}}, {"eV_higher": 0.77, "net_spin_moment_mu_B": 0, "new_bonds_angstrom": {"O94–Hf153": 2.41, "O133–Hf144": 2.15, "Hf144–N264": 2.81, "Hf160–N264": 2.1, "Hf177–N264": 2.03, "O227–N264": 1.57}, "broken_bonds_angstrom": {"O69–Hf147": 3.21, "O70–Hf153": 2.87, "O75–Hf165": 3.0, "Hf144–O200": 3.07}}, {"eV_higher": 0.89, "net_spin_moment_mu_B": 0, "new_bonds_angstrom": {"O94–Hf153": 2.67, "Hf160–N264": 2.06, "Hf177–O207": 2.35, "Hf177–N264": 2.06, "O227–N264": 1.56}, "broken_bonds_angstrom": {"O69–Hf147": 3.08, "Hf148–O207": 3.42, "Hf166–O207": 3.21}}, {"eV_higher": 1.02, "net_spin_moment_mu_B": 2, "new_bonds_angstrom": {"Zn54–N264": 2.26, "Hf144–N264": 2.3, "Hf160–N264": 2.28, "Hf177–N264": 2.29}}, {"eV_higher": 1.08, "net_spin_moment_mu_B": 2, "new_bonds_angstrom": {"In17–O231": 2.23, "Zn54–N264": 2.07, "O82–Hf152": 2.76, "O94–Hf153": 2.34, "O133–Hf144": 2.26, "Hf144–N264": 2.26, "Hf160–N264": 2.18, "Hf171–O202": 2.27, "Hf177–N264": 2.29, "Hf179–O198": 2.58}, "broken_bonds_angstrom": {"In17–O249": 3.82, "O69–Hf147": 2.9, "O70–Hf153": 2.87, "O75–Hf165": 2.96, "O119–Hf171": 3.26, "Hf144–O200": 3.23}}, {"eV_higher": 1.29, "net_spin_moment_mu_B": 0, "new_bonds_angstrom": {"Zn54–N264": 2.07, "Hf144–N264": 2.24, "Hf160–N264": 2.2, "Hf177–N264": 2.25}}]}}, {"charge": "0", "formation_energy_eV": {"HSE06": 5.12, "HISS": 5.4, "r²SCAN": 5.0}, "in_HSE06": {"net_spin_moment_mu_B": 1, "atoms": [{"atom": "N264", "bonds_angstrom": {"Zn54": 1.915, "Hf160": 2.126, "Hf144": 2.274, "Hf177": 2.316}, "bond_angles_degrees": [95.4, 96.0, 98.2, 105.8, 130.0, 137.0], "iao_charge": -0.92}, {"atom": "O69", "bonds_angstrom": {"Hf144": 2.024, "Hf153": 2.039, "Zn54": 2.14}, "bond_angles_degrees": [96.5, 129.0, 132.7], "iao_charge": -0.76, "iao_charge_in_the_clean_stack": -0.86}, {"atom": "In17", "bonds_angstrom": {"O189": 2.06, "O105": 2.076, "O202": 2.114, "O231": 2.172, "O242": 2.342}, "iao_charge": 1.12, "iao_charge_in_the_clean_stack": 1.13}, {"atom": "O249", "bonds_angstrom": {"Ga2": 1.881, "Zn45": 1.924, "Zn23": 1.944}, "bond_angles_degrees": [97.8, 115.4, 146.7], "iao_charge": -1.16, "iao_charge_in_the_clean_stack": -1.04}, {"atom": "Zn54", "bonds_angstrom": {"N264": 1.915, "O99": 1.947, "O255": 1.978, "O69": 2.14}, "bond_angles_degrees": [66.8, 81.0, 85.4, 95.6, 133.6, 135.6], "iao_charge": 1.5, "iao_charge_in_the_clean_stack": 1.54}, {"atom": "O260", "bonds_angstrom": {"Zn57": 1.942, "Hf151": 2.084, "Hf177": 2.136}, "bond_angles_degrees": [100.5, 111.4, 148.0], "iao_charge": -1.0, "iao_charge_in_the_clean_stack": -1.07}, {"atom": "Hf147", "bonds_angstrom": {"O255": 2.078, "O242": 2.081, "O94": 2.118, "O99": 2.121, "O224": 2.139, "O202": 2.153, "O229": 2.511}, "iao_charge": 1.51, "iao_charge_in_the_clean_stack": 1.51}, {"atom": "O70", "bonds_angstrom": {"Hf177": 2.039, "Hf151": 2.106, "Hf157": 2.439}, "bond_angles_degrees": [99.9, 103.0, 140.3], "iao_charge": -0.82, "iao_charge_in_the_clean_stack": -0.83}], "new_bonds_angstrom": {"Ga3–O67": 2.15, "In17–O231": 2.17, "Zn54–N264": 1.91, "Zn59–O122": 2.29, "O82–Hf152": 2.71, "O94–Hf153": 2.34, "O133–Hf144": 2.25, "Hf144–N264": 2.27, "Hf158–O200": 2.73, "Hf160–N264": 2.13, "Hf171–O202": 2.24, "Hf177–N264": 2.32, "Hf179–O198": 2.65}, "broken_bonds_angstrom": {"In17–O249": 3.66, "Zn54–O260": 2.76, "O69–Hf147": 2.93, "O70–Hf153": 2.85, "O119–Hf171": 3.36, "Hf144–O200": 3.35}, "largest_move_of_a_host_atom_angstrom": {"within 5 Å": 0.69, "beyond": 0.99}, "hirshfeld_spins": {"N264": 0.54, "O69": 0.28}, "hyperfine_couplings_MHz": [{"atom": "O69", "isotope": "O-17", "isotropic": -67.9, "principal_values": [-168.4, -18.1, -17.3]}, {"atom": "Hf160", "isotope": "Hf-177", "isotropic": 94.1, "principal_values": [78.7, 79.2, 124.6]}, {"atom": "N264", "isotope": "N-14", "isotropic": 38.6, "principal_values": [8.2, 8.9, 98.7]}, {"atom": "O214", "isotope": "O-17", "isotropic": -12.6, "principal_values": [-21.8, -8.0, -7.9]}], "localised_orbitals": [{"eV": 0.31, "spin": "down", "filling": 1.0, "share_on_the_near_atoms": 0.74, "largest_shares": {"N264": 0.27, "O227": 0.1, "O69": 0.09, "O120": 0.07}}, {"eV": 3.04, "spin": "down", "filling": 0.0, "share_on_the_near_atoms": 0.9, "largest_shares": {"N264": 0.49, "O69": 0.24}}], "included_correction_for_periodic_images_eV": 0.0, "near_atoms_angstrom": {"N264": [0.0, 0.0, 0.0], "Zn54": [1.0, -1.12, 1.19], "Hf160": [-1.11, 1.77, 0.39], "O69": [1.81, -1.05, -0.79], "Hf144": [1.82, 0.97, -0.97], "Hf177": [-1.81, -1.28, -0.69], "O227": [-2.47, 0.6, -1.07], "O133": [0.81, 2.74, -0.03], "O120": [-0.03, 1.85, 2.21], "O260": [-1.58, -2.08, 1.28], "O70": [-0.5, -2.81, -0.99], "O187": [0.88, 1.09, -2.76], "O141": [-2.58, 0.75, 1.53], "O186": [2.86, 1.53, 0.86], "O114": [-1.4, 2.64, -1.59], "O99": [2.86, -1.12, 1.78], "O255": [1.25, -3.06, 1.43], "Zn57": [-2.47, -0.96, 2.6], "Hf153": [2.04, -2.47, -2.24], "Hf151": [-0.5, -3.81, 0.87], "Hf147": [3.25, -2.99, 0.87], "O94": [4.0, -2.27, -0.97], "Hf157": [-0.9, -3.25, -3.35], "O224": [2.6, -4.31, -0.68], "O231": [-3.71, -2.69, 2.78], "O202": [5.18, -2.17, 1.35], "O105": [4.22, -0.93, 4.12], "O242": [3.82, -4.23, 2.44], "Ga2": [0.95, -3.02, 5.78], "In17": [5.21, -2.62, 3.41], "O229": [5.21, -4.35, 0.1], "O249": [2.37, -4.11, 5.18], "Zn45": [2.96, -5.42, 3.91], "Zn23": [3.74, -3.44, 6.39], "O189": [5.43, -3.47, 5.27]}}, "higher_forms_without_the_electronic_search": {"HSE06": [{"eV_higher": 0.08, "net_spin_moment_mu_B": 1, "new_bonds_angstrom": {"Hf144–N264": 2.21, "Hf160–N264": 2.16, "Hf177–N264": 2.22}}], "r²SCAN": [{"eV_higher": 0.1, "net_spin_moment_mu_B": 1, "new_bonds_angstrom": {"Zn54–N264": 2.32, "Hf144–N264": 2.2, "Hf160–N264": 2.15, "Hf177–N264": 2.22}}, {"eV_higher": 0.55, "net_spin_moment_mu_B": 1, "new_bonds_angstrom": {"In17–O231": 2.2, "Zn54–N264": 1.96, "O94–Hf153": 2.48, "O133–Hf144": 2.49, "Hf144–N264": 2.18, "Hf160–N264": 2.06, "Hf171–O202": 2.26, "Hf177–N264": 2.17, "Hf179–O198": 2.71}, "broken_bonds_angstrom": {"In17–O249": 3.62, "Zn54–O260": 2.58, "O119–Hf171": 3.21, "Hf144–O200": 3.22, "Hf147–O229": 2.91, "Hf160–O227": 2.97}}, {"eV_higher": 0.66, "net_spin_moment_mu_B": 1, "new_bonds_angstrom": {"In17–O231": 2.21, "Zn30–O263": 2.23, "Zn54–N264": 1.97, "O69–Hf177": 2.29, "O82–Hf152": 2.6, "O94–Hf153": 2.25, "O115–Hf177": 2.17, "O133–Hf144": 2.31, "Hf144–N264": 2.17, "Hf158–O200": 2.77, "Hf160–N264": 2.13, "Hf171–O202": 2.21, "Hf177–O187": 2.47, "Hf177–N264": 2.3, "Hf179–O198": 2.67}, "broken_bonds_angstrom": {"In17–O249": 3.91, "Zn54–O69": 2.75, "O69–Hf147": 3.21, "O70–Hf153": 3.26, "O70–Hf157": 3.1, "O119–Hf171": 3.24, "Hf144–O200": 3.43, "Hf177–O248": 3.63, "Hf177–O260": 4.02}}]}}, {"charge": "−1", "formation_energy_eV": {"HSE06": 6.91, "HISS": 7.68, "r²SCAN": 6.01}, "in_HSE06": {"net_spin_moment_mu_B": 0, "atoms": [{"atom": "N264", "bonds_angstrom": {"Zn54": 1.927, "Hf160": 2.045, "Hf144": 2.147, "Hf177": 2.207}, "bond_angles_degrees": [92.5, 99.3, 101.9, 104.4, 126.8, 136.3], "iao_charge": -1.09}, {"atom": "In17", "bonds_angstrom": {"O189": 2.07, "O105": 2.083, "O202": 2.122, "O231": 2.18, "O242": 2.308}, "iao_charge": 1.12, "iao_charge_in_the_clean_stack": 1.13}, {"atom": "O249", "bonds_angstrom": {"Ga2": 1.866, "Zn45": 1.929, "Zn23": 1.938}, "bond_angles_degrees": [98.1, 116.8, 145.0], "iao_charge": -1.16, "iao_charge_in_the_clean_stack": -1.04}, {"atom": "Zn54", "bonds_angstrom": {"N264": 1.927, "O255": 1.997, "O99": 2.002, "O69": 2.167}, "bond_angles_degrees": [78.1, 78.3, 79.0, 87.4, 133.3, 138.8], "iao_charge": 1.5, "iao_charge_in_the_clean_stack": 1.54}, {"atom": "O260", "bonds_angstrom": {"Zn57": 1.958, "Hf151": 2.098, "Hf177": 2.136}, "bond_angles_degrees": [100.2, 111.0, 148.7], "iao_charge": -1.0, "iao_charge_in_the_clean_stack": -1.07}, {"atom": "O70", "bonds_angstrom": {"Hf177": 2.044, "Hf151": 2.091, "Hf157": 2.385}, "bond_angles_degrees": [101.1, 103.5, 141.1], "iao_charge": -0.81, "iao_charge_in_the_clean_stack": -0.83}, {"atom": "Hf153", "bonds_angstrom": {"O115": 2.015, "O69": 2.019, "O194": 2.056, "O184": 2.096, "O200": 2.148, "O94": 2.415, "O224": 2.457}, "iao_charge": 1.51, "iao_charge_in_the_clean_stack": 1.52}, {"atom": "O119", "bonds_angstrom": {"Hf165": 2.021, "Hf152": 2.034, "Hf180": 2.072}, "bond_angles_degrees": [97.6, 123.1, 137.4], "iao_charge": -0.74, "iao_charge_in_the_clean_stack": -0.77}], "new_bonds_angstrom": {"Ga3–O67": 2.18, "In17–O231": 2.18, "Zn54–N264": 1.93, "O94–Hf153": 2.41, "O133–Hf144": 2.38, "Hf144–N264": 2.15, "Hf158–O200": 2.83, "Hf160–N264": 2.05, "Hf171–O202": 2.25, "Hf177–N264": 2.21}, "broken_bonds_angstrom": {"In17–O249": 3.53, "Zn54–O260": 2.65, "O70–Hf153": 2.93, "O119–Hf171": 3.33, "Hf144–O200": 3.28, "Hf147–O229": 2.93}, "largest_move_of_a_host_atom_angstrom": {"within 5 Å": 0.67, "beyond": 0.93}, "localised_orbitals": [{"eV": 0.53, "spin": "both", "filling": 1.0, "share_on_the_near_atoms": 0.77, "largest_shares": {"N264": 0.3, "O227": 0.13, "O120": 0.08, "Zn54": 0.06}}, {"eV": 0.82, "spin": "both", "filling": 1.0, "share_on_the_near_atoms": 0.8, "largest_shares": {"N264": 0.41, "O69": 0.22}}], "included_correction_for_periodic_images_eV": 0.04, "near_atoms_angstrom": {"N264": [-0.08, 0.08, -0.04], "Zn54": [0.87, -1.08, 1.18], "Hf144": [1.73, 0.8, -0.92], "Hf160": [-1.13, 1.77, 0.44], "Hf177": [-1.76, -1.21, -0.68], "O69": [2.05, -1.26, -0.63], "O227": [-2.57, 0.61, -1.04], "O133": [0.78, 2.78, 0.01], "O260": [-1.59, -2.04, 1.29], "O120": [-0.06, 1.89, 2.26], "O70": [-0.53, -2.82, -0.99], "O187": [0.86, 1.07, -2.73], "O141": [-2.65, 0.81, 1.58], "O186": [2.81, 1.5, 0.87], "O114": [-1.42, 2.63, -1.55], "O99": [2.73, -1.07, 1.91], "O255": [1.18, -3.03, 1.46], "Zn57": [-2.53, -0.92, 2.6], "O115": [0.6, -1.62, -3.32], "Hf151": [-0.53, -3.8, 0.86], "Hf153": [2.09, -2.46, -2.25], "Hf165": [-3.49, 2.1, -2.02], "O200": [3.02, -0.91, -3.4], "Hf157": [-0.9, -3.23, -3.31], "O94": [4.19, -2.37, -1.06], "Hf152": [4.39, 2.34, -0.31], "Hf180": [-4.31, 1.89, 1.7], "O184": [0.89, -4.09, -2.8], "O224": [2.62, -4.27, -0.68], "O119": [-4.58, 2.25, -0.32], "O231": [-3.76, -2.62, 2.77], "O202": [5.1, -2.16, 1.29], "O194": [3.52, -3.48, -3.31], "O105": [4.25, -0.92, 4.12], "O242": [3.77, -4.19, 2.33], "Ga2": [0.97, -3.0, 5.75], "In17": [5.14, -2.65, 3.36], "O249": [2.39, -4.02, 5.11], "Zn45": [2.93, -5.36, 3.84], "Zn23": [3.74, -3.42, 6.37], "O189": [5.42, -3.44, 5.25]}}, "higher_forms_without_the_electronic_search": {"r²SCAN": [{"eV_higher": 0.2, "net_spin_moment_mu_B": 0, "new_bonds_angstrom": {"Zn54–N264": 2.02, "Hf144–N264": 2.14, "Hf160–N264": 2.06, "Hf177–N264": 2.22}}]}}], "to_add_to_HSE06's_formation_energies_eV": {"with O from amorphous HfO₂ that is in equilibrium with the element Hf": -5.2}, "agreement_of_the_functionals": {"formation_energies_of_one_sign": "3 of 7"}, "run_times": ["r²SCAN relaxation in our DFT code (263 atoms): 108 s on 16 vCPUs (AMD EPYC).", "search of the defect's forms with the learned potential PET-MAD, 2 runs (263 atoms): 206 to 248 s each on 16 vCPUs (AMD EPYC, Intel Xeon).", "r²SCAN single point with a search for lower states in our DFT code (263 atoms): 173 s on 32 vCPUs (AMD EPYC).", "r²SCAN rough single points on the proposed forms in our DFT code, 4 runs (263 atoms): 126 to 397 s each on 16 vCPUs (AMD EPYC 9755, Intel Xeon).", "r²SCAN relaxation in our DFT code, 55 runs (263 atoms): 15 to 45 s each on one H100.", "relaxations with a learned potential, and not DFT, 11 runs (263 atoms): 5 to 19 s each on one shared H100.", "r²SCAN single point with a search for lower states in our DFT code, 14 runs (263 atoms): 18 to 35 s each on one H100.", "HSE06 relaxation in our DFT code, 2 runs (263 to 526 atoms): 42 to 44 s each on one H200.", "HSE06 single point with a search for lower states in our DFT code (263 atoms): 1,211 s on 32 vCPUs (AMD EPYC).", "HSE06 relaxation in our DFT code, 21 runs (263 to 526 atoms): 28 to 237 s each on one H100.", "HSE06 single point with a search for lower states in our DFT code, 18 runs (263 atoms): 58 to 804 s each on one H100.", "HISS single point with a search for lower states in our DFT code, 7 runs (263 atoms): 75 to 88 s each on one H100.", "HISS single point with a search for lower states in our DFT code (263 atoms): 1,617 s on 32 vCPUs (AMD EPYC).", "TASK single point with a search for lower states in our DFT code, 7 runs (263 atoms): 18 to 22 s each on one H100.", "TASK single point with a search for lower states in our DFT code (263 atoms): 174 s on 32 vCPUs (AMD EPYC)."]}